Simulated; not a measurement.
{"series": "Al(CH3)3F*, on the clean faces of conductors", "what_changes": "the face", "about": "These values are gathered from the members' own records, and the series may have further members that aren't given here. A pair of members is compared in the methods that have both. The methods disagree on it if two put it in opposite orders, each by more than any stated margin, and it's otherwise too close to tell if one is within that margin. Signs are counted likewise. A percentage is null where the mean size is within the margin. Agreement between methods doesn't show that they're right.", "quantities": [{"quantity": "the energy of Al(solid) + 3 CH4(g) + HF(g) → Al(CH3)3F* + 2 H2(g), in eV", "methods_and_checks": ["Plane-wave PAW DFT. rev-vdW-DF2 made the structures and vibrations, from starts that learned potentials proposed, and r²SCAN+rVV10, optB88-vdW and RPBE are single points on those structures. optB88-vdW is close kin to rev-vdW-DF2, so their agreement shows little, and RPBE has no dispersion, so it binds large fragments too weakly. A star marks what is adsorbed. Each fragment is alone in its cell on a clean face, where a film that grows is crowded and rough. Energies are electronic, with no zero-point energy unless they say so. Against 9 binding energies of H, O and small molecules on Ru, Rh and Ir, derived from measurements, the mean absolute error was 0.33 eV (29% of the mean size) in rev-vdW-DF2, 0.49 (43%) in r²SCAN+rVV10, 0.33 (29%) in optB88-vdW and 0.29 (25%) in RPBE. In rev-vdW-DF2, all of them were too strong. RPBE's error is mostly that of NH₃ and two alkanes, which it binds too weakly or not at all. In rev-vdW-DF2, 7 differences between them of over 0.2 eV (0.61 on average) were 25% off, and 100% had the right sign. So rev-vdW-DF2 missed our pass mark (0.2 eV and 25%, with differences under 50% off and 85% right in sign). Trends between faces are barely tested. No measured case had a halogen, a precursor or a large ligand, or was on Mo or a compound. In all 26 whole reactions that were checked against tabulated enthalpies (of metal halides, carbonyls and RuO₄), all four methods put the way from the gaseous precursor to the film too far uphill, by a mean 1.6 to 1.9 eV a molecule (47% to 57% of the mean size). Their spread doesn't show this error, and how it's shared among the steps is unknown."], "members": [{"member": "Al₃Ta(110)", "rev-vdW-DF2": -0.81, "r²SCAN+rVV10": -0.79, "optB88-vdW": -1.22, "RPBE": 0.21}, {"member": "Al₃Ti(110)", "rev-vdW-DF2": -0.51, "r²SCAN+rVV10": -0.5, "optB88-vdW": -0.9, "RPBE": 0.44}, {"member": "D0₂₃-ZrAl₃(110)", "rev-vdW-DF2": -0.85, "r²SCAN+rVV10": -0.94, "optB88-vdW": -1.22, "RPBE": 0.26}, {"member": "IrAl(110)", "rev-vdW-DF2": -1.22, "r²SCAN+rVV10": -1.53, "optB88-vdW": -1.37, "RPBE": 0.42}, {"member": "Mo(110)", "note": "In DFT 5 of its 7 starts didn't stay whole, and the lowest of those became AlF* + 3 CH3*, so this minimum may be a high and short-lived one, whose energy is no guide to how strongly the face binds it.", "rev-vdW-DF2": -0.97, "r²SCAN+rVV10": -1.23, "optB88-vdW": -1.23, "RPBE": 0.58}, {"member": "Mo(111)", "note": "In DFT 3 of its 5 starts didn't stay whole, and the lowest of those became Al(CH3)2F* + CH3*, so this minimum may be a high and short-lived one, whose energy is no guide to how strongly the face binds it.", "rev-vdW-DF2": -1.41, "r²SCAN+rVV10": -1.74, "optB88-vdW": -1.75, "RPBE": -0.08}, {"member": "Mo(321)", "note": "It is 0.19 eV higher in rev-vdW-DF2 in the lowest pose found with no bond past the usual limit.", "rev-vdW-DF2": -1.58, "r²SCAN+rVV10": -1.86, "optB88-vdW": -1.78, "RPBE": 0.02}, {"member": "Pt(111)", "rev-vdW-DF2": -1.63, "r²SCAN+rVV10": -2.21, "optB88-vdW": -1.81, "RPBE": 0.33}, {"member": "Rh(111)", "note": "It has a pose 1.31 eV lower in rev-vdW-DF2 that counts as broken, though its Al–C distance is only 2.74 Å, so its energy depends on where a bond is taken to end. In DFT 1 of its 6 starts didn't stay whole, and the lowest of those became Al(CH3)F* + 2 CH3*, so this minimum may be a high and short-lived one, whose energy is no guide to how strongly the face binds it.", "rev-vdW-DF2": -0.22, "r²SCAN+rVV10": -0.46, "optB88-vdW": -0.59, "RPBE": 1.1}, {"member": "RhAl(110)", "note": "In DFT 2 of its 5 starts didn't stay whole, and the lowest of those became Al(CH3)2F* + CH3*, so this minimum may be a high and short-lived one, whose energy is no guide to how strongly the face binds it.", "rev-vdW-DF2": -0.36, "r²SCAN+rVV10": -0.53, "optB88-vdW": -0.74, "RPBE": 0.99}, {"member": "Ru(0001)", "note": "It is 1.31 eV higher in rev-vdW-DF2 in the lowest pose found with no bond past the usual limit. It has a pose 0.19 eV lower in rev-vdW-DF2 that counts as broken, though its Al–C distance is only 2.76 Å, so its energy depends on where a bond is taken to end. In DFT 4 of its 7 starts didn't stay whole, and the lowest of those became Al(CH3)F* + 2 CH3*, so this minimum may be a high and short-lived one, whose energy is no guide to how strongly the face binds it.", "rev-vdW-DF2": -1.7, "r²SCAN+rVV10": -2.11, "optB88-vdW": -1.78, "RPBE": 0.23}, {"member": "RuAl(100)", "rev-vdW-DF2": -1.71, "r²SCAN+rVV10": -1.92, "optB88-vdW": -1.98, "RPBE": -0.27}, {"member": "RuAl(110)", "note": "It is 0.11 eV higher in rev-vdW-DF2 in the lowest pose found with no bond past the usual limit. In DFT 1 of its 6 starts didn't stay whole, and the lowest of those became Al(CH3)F* + 2 CH3*, so this minimum may be a high and short-lived one, whose energy is no guide to how strongly the face binds it.", "rev-vdW-DF2": -0.58, "r²SCAN+rVV10": -0.75, "optB88-vdW": -0.81, "RPBE": 1.01}, {"member": "W(110)", "note": "It has a pose 0.84 eV lower in rev-vdW-DF2 that counts as broken, though its Al–C distance is only 2.71 Å, so its energy depends on where a bond is taken to end. In DFT 4 of its 7 starts didn't stay whole, and the lowest of those became Al(CH3)2F* + CH3*, so this minimum may be a high and short-lived one, whose energy is no guide to how strongly the face binds it.", "rev-vdW-DF2": -0.89, "r²SCAN+rVV10": -1.19, "optB88-vdW": -1.11, "RPBE": 0.69}, {"member": "γ-TiAl(110)", "rev-vdW-DF2": -0.54, "r²SCAN+rVV10": -0.55, "optB88-vdW": -0.95, "RPBE": 0.37}], "agreement": {"margin": 0.05, "all methods but RPBE": {"on_each_member's_sign": {"agree": 15, "disagree": 0}, "on_each_pair's_order": {"agree": 85, "disagree": 7, "too_close_to_tell": 13}}, "all methods": {"on_each_member's_sign": {"agree": 2, "disagree": 12, "too_close_to_tell": 1}, "on_each_pair's_order": {"agree": 70, "disagree": 22, "too_close_to_tell": 13}}, "r²SCAN+rVV10 against rev-vdW-DF2": {"on_each_member's_sign": {"agree": 15, "disagree": 0}, "on_each_pair's_order": {"agree": 92, "disagree": 2, "too_close_to_tell": 11}, "mean_difference": -0.222, "mean_absolute_difference_as_percent_of_the_mean_size": 22.6, "mean_absolute_difference_in_changes_between_members_as_percent_of_their_mean_size": 31.1}, "optB88-vdW against rev-vdW-DF2": {"on_each_member's_sign": {"agree": 15, "disagree": 0}, "on_each_pair's_order": {"agree": 91, "disagree": 2, "too_close_to_tell": 12}, "mean_difference": -0.284, "mean_absolute_difference_as_percent_of_the_mean_size": 28.4, "mean_absolute_difference_in_changes_between_members_as_percent_of_their_mean_size": 20.4}, "RPBE against rev-vdW-DF2": {"on_each_member's_sign": {"agree": 2, "disagree": 12, "too_close_to_tell": 1}, "on_each_pair's_order": {"agree": 77, "disagree": 16, "too_close_to_tell": 12}, "mean_difference": 1.42, "mean_absolute_difference_as_percent_of_the_mean_size": 142.1, "mean_absolute_difference_in_changes_between_members_as_percent_of_their_mean_size": 62.5}}}]}